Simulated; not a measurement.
{"formula": "Al7Te10", "space_group": "R32", "property": "second-order optical susceptibility", "method": {"name": "r²SCAN perturbation theory to third order, for the electrons at low frequency with the ions held, on the structure from r²SCAN+rVV10", "program": "The DFT code, with our own scripts for the figures over directions", "known_error": "In our tests on 17 crystals with gaps over 1.5 eV in r²SCAN, a main entry was typically 15% from the one measured with infrared light and at worst 3 times it, in NaNO₂, and small entries were far rougher."}, "notes": ["The response has local fields but no excitons, and keeps r²SCAN's own gap, which is about 1.8 eV on its k-mesh, though a mesh can miss the band edges.", "d is half of χ⁽²⁾, in Voigt's notation with x along a and z along c. Symmetry, and Kleinman's at low frequency, gives the entries that aren't listed, and all change sign in the inverted crystal.", "A powder's d is Kurtz and Perry's root mean square over orientations, which ignores phase matching. The largest d is a size, without its sign.", "Miller's ratio is the powder's d over the cube of the mean linear susceptibility.", "The values leave out spin–orbit coupling.", "The remaining notes are on the crystal's structure and ground state.", "The gap in r²SCAN+rVV10 is typically 20 to 30% too narrow, by our tests."], "structure": {"cell": {"a": 14.497, "c": 18.019}, "sites": [["Al", "6c", 0, 0, 0.0717], ["Al", "18f", 0.0048, 0.5905, 0.7487], ["Al", "18f", 0.0783, 0.8847, 0.2698], ["Te", "6c", 0, 0, 0.3294], ["Te", "9d", 0.4152, 0, 0], ["Te", "9e", 0.8255, 0, 0.5], ["Te", "18f", 0.0319, 0.5647, 0.3938], ["Te", "18f", 0.0574, 0.1919, 0.1289]], "relaxed_in": "r²SCAN+rVV10", "starting_structure": "a calculated one from the Materials Project"}, "values": {"powder_d_pm_per_V": 6.51, "largest_d_with_pump_and_harmonic_polarised_alike_pm_per_V": 9.43, "light_polarised_for_that_d": "along a", "d_pm_per_V": {"d11": 9.43}, "refractive_indices_for_light_polarised": {"across c": 2.617, "along c": 2.691}, "miller_ratio_pm_per_V": 0.03}, "ground_state": {"method": "r²SCAN+rVV10", "program": "dft", "energy_above_hull_meV_per_atom": 0, "magnetic_order": "none"}, "run_times": {"this_property": ["r²SCAN DFPT Raman tensors and χ⁽²⁾ with their ground state (34 atoms, 3×3×3 k-mesh, 4×4×4 k-mesh for the density and further k-points of its own for the field's response): 15 min on 16 vCPUs (AMD EPYC)."]}}